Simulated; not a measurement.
{"formula": "KNa2H3", "space_group": "P-3m1", "property": "Bader charges", "method": {"name": "r²SCAN, with Bader's analysis of the density", "program": "our DFT code", "known_error": "In our tests on over 100 crystals, our DFT code's and VASP's mean charges of an element differed by 0.01 e in the median, and by about 0.3 e at most, in perchlorates, where our DFT code's match a calculation with all the electrons."}, "notes": ["A Bader charge is not an oxidation state: in a salt it's usually smaller, and in an alloy it also counts how the atoms share the space.", "Our own script averages the atoms' charges, and gives any maximum of the density on a bond between two like atoms of a non-metal or metalloid to those atoms.", "The remaining notes are on the crystal's structure and ground state.", "The gap in r²SCAN is typically 20 to 30% too narrow, by our tests."], "structure": {"cell": {"a": 3.578, "c": 8.91}, "sites": [["K", "1a", 0, 0, 0], ["Na", "2d", "1/3", "2/3", 0.3474], ["H", "1b", 0, 0, 0.5], ["H", "2d", "1/3", "2/3", 0.805]], "relaxed_in": "r²SCAN", "starting_structure": "a calculated one from the Open Quantum Materials Database"}, "values": {"mean_charges_e": {"K": 0.76, "Na": 0.84, "H": -0.81}, "mean_basin_volumes_Å3": {"K": 21.4, "Na": 10.4, "H": 18.8}}, "ground_state": {"method": "r²SCAN", "program": "our DFT code", "energy_above_hull_meV_per_atom": 31, "magnetic_order": "none"}, "run_times": {"this_property": ["Our DFT code, r²SCAN single point with Bader charges (6 atoms, 540 k-points): 7 s on 4 vCPUs (Intel Xeon)."]}}